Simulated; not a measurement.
{"formula": "CaMg3SiN4", "space_group": "I4_1/a", "property": "spin–orbit splittings at the band edges", "method": {"name": "r²SCAN with spin–orbit coupling", "program": "dft", "known_error": "In our tests on 11 semiconductors with no atom heavier than tellurium, r²SCAN's split-off energies were typically 5% under the measured ones (in Carrier and Wei, arXiv:cond-mat/0403409), while its gaps are usually too narrow, and its spin splittings have had only one test against measurement (Sakano et al., arXiv:1205.3005)."}, "notes": ["The bands, and so the gap, were made self-consistent with spin–orbit coupling, with no atom moved.", "The crystal has an inversion, which with time reversal keeps every level twofold, so no band's spins are split.", "Coordinates of k are in the reciprocal axes of the conventional cell.", "The remaining notes are on the crystal's structure and ground state.", "The gap in r²SCAN is typically 20 to 30% too narrow, by our tests."], "values": {"r²SCAN_gap_without_the_coupling_eV": 3.09, "r²SCAN_gap_with_the_coupling_eV": 3.09, "valence_top_at": "near k = (0.75, 0.17, 0)", "conduction_bottom_at": "Γ", "valence_spin_splitting_meV": 0, "valence_spin_splitting_coefficient_α_eV_Å": 0, "conduction_spin_splitting_meV": 0, "conduction_spin_splitting_coefficient_α_eV_Å": 0}, "structure": {"origin_choice": 2, "cell": {"a": 11.376, "c": 13.413}, "sites": [["Ca", "16f", 0.2255, 0.0148, 0.4037], ["Mg", "16f", 0.0067, 0.3841, 0.3221], ["Mg", "16f", 0.0155, 0.0886, 0.0605], ["Mg", "16f", 0.0294, 0.094, 0.5612], ["Si", "16f", 0.0399, 0.0693, 0.8032], ["N", "16f", 0.0398, 0.3992, 0.9137], ["N", "16f", 0.0539, 0.4289, 0.699], ["N", "16f", 0.0877, 0.4226, 0.1843], ["N", "16f", 0.0992, 0.42, 0.4537]], "relaxed_in": "r²SCAN", "starting_structure": "a measured one from the Crystallography Open Database"}, "ground_state": {"method": "r²SCAN", "program": "dft", "energy_above_hull_meV_per_atom": 0, "magnetic_order": "none"}, "notes_on_the_results": {"notes": ["Without the coupling, neither edge is a threefold level that lies clear of the other bands, so no split-off energy is given."]}, "run_times": {"this_property": ["r²SCAN+SOC single point with band energies (72 atoms, 16 k-points, with a search for the band edges over many further k-points): 87 s on 16 vCPUs (AMD EPYC)."]}}